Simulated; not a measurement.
{"formula": "Sr5N2Se2", "space_group": "C2/m", "property": "effective masses", "method": {"name": "r²SCAN+rVV10 without spin–orbit coupling or phonons, as the bare bands' conductivity masses, averaged over each edge's carriers at 300 K", "program": "The DFT code and BoltzTraP2 26.3.1", "known_error": "In our tests against HSE06 with spin–orbit coupling, r²SCAN's mean masses were 8% off for the electrons of 12 semiconductors and 13% off for the holes of nine, which were mostly too light."}, "notes": ["A carrier's mass is the harmonic mean over directions.", "The distance to the next band is the least at one k-point, among the states within 0.1 eV of the edge.", "Coordinates of k are in the reciprocal axes of the conventional cell."], "caution": "The crystal's structure or ground state is in some doubt; see the notes after the results.", "values": {"electron_mass_mₑ": 0.3, "electron_masses_by_direction_mₑ": {"at 10° from c": 0.23, "along b": 0.34, "at 10° from the normal to the bc plane": 0.39}, "electron_density_of_states_mass_mₑ": 0.3, "effective_density_of_conduction_states_at_300_K_per_cm3": 4e+18, "conduction_bottom_at": "Γ", "distance_to_the_next_conduction_band_eV": 1.34, "hole_mass_mₑ": 1.9, "hole_masses_by_direction_mₑ": {"along b": 1.1, "at 12° from the normal to the bc plane": 2.0, "at 12° from c": 4.3}, "hole_density_of_states_mass_mₑ": 1.9, "effective_density_of_valence_states_at_300_K_per_cm3": 6.7e+19, "valence_top_at": "zone-boundary point k = (0, 0, 0.5)", "distance_to_the_next_valence_band_eV": 0.09}, "structure": {"cell": {"a": 14.124, "b": 5.053, "c": 8.008, "beta": 124.79}, "sites": [["Sr", "2a", 0, 0, 0], ["Sr", "4i", 0.1185, 0, 0.7313], ["Sr", "4i", 0.3494, 0, 0.6105], ["N", "4i", 0.1138, 0, 0.4171], ["Se", "4i", 0.3782, 0, 0.0389]], "relaxed_in": "r²SCAN+rVV10", "starting_structure": "a calculated one from the Alexandria database"}, "ground_state": {"method": "r²SCAN+rVV10", "program": "dft", "energy_above_hull_meV_per_atom": 67, "magnetic_order": "none"}, "notes_on_the_results": {"notes": ["The remaining notes are on the crystal's structure and ground state.", "At its size, the gap in r²SCAN+rVV10 is typically 20 to 40% too narrow, by our tests, and can be under half the real one."]}, "run_times": {"this_property": ["r²SCAN+rVV10 single point with band energies, 5 runs (9 atoms, 45 k-points): from 6 s (bands at 69 k-points) to 13 s (bands at 320 k-points) on 16 vCPUs (AMD EPYC), summing to 48 s.", "BoltzTraP2, band interpolation and Boltzmann transport (9 atoms, 4 bands, 549 irreducible k-points): 7 s on 4 vCPUs (AMD EPYC).", "Together these used 13 vCPU-minutes."]}}